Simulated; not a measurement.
{"formula": "BaC2S2O6F6", "space_group": "C2/c", "property": "infrared spectrum", "method": {"name": "r²SCAN+rVV10, from the harmonic vibrations at Γ and the Born charges, with the response to a field in r²SCAN", "program": "dft", "known_error": "In our tests of r²SCAN on 200 measured infrared and Raman lines of 41 crystals, half of the frequencies were within 1.6% and nine in ten within 7%, soft ones worst, but no intensity was compared with a measurement."}, "notes": ["By symmetry, the optical modes are 25Ag + 26Bg, seen in Raman spectra alone; and 24Au + 24Bu, seen in infrared spectra alone.", "Only a few kinds of bond are examined in naming a mode's motion, so it may also stretch others.", "The lines are at their harmonic, transverse frequencies. Stability away from Γ wasn't calculated. Intensities are areas, averaged over directions and for a mole of the formula as it's written. A relative one has the largest as 100, and is null where symmetry forbids the line. Brackets give the direction of the field that is absorbed. Only the main shares of the kinetic energy are given.", "The remaining notes are on the crystal's structure and ground state.", "The gap in r²SCAN+rVV10 is typically 20 to 30% too narrow, by our tests."], "caution": "Some of these results are doubtful; see the notes after them.", "structure": {"cell": {"a": 21.574, "b": 4.755, "c": 9.532, "beta": 108.65}, "sites": [["Ba", "4e", 0, 0.0568, 0.25], ["C", "8f", 0.1706, 0.3321, 0.5618], ["S", "8f", 0.0896, 0.4883, 0.5377], ["O", "8f", 0.05, 0.2455, 0.5509], ["O", "8f", 0.0695, 0.4091, 0.885], ["O", "8f", 0.0992, 0.3003, 0.1509], ["F", "8f", 0.1622, 0.1147, 0.4681], ["F", "8f", 0.1976, 0.2405, 0.6994], ["F", "8f", 0.2098, 0.4807, 0.0301]], "relaxed_in": "r²SCAN+rVV10", "starting_structure": "a measured one from the Crystallography Open Database"}, "values": {"infrared_active_lines": 48, "strongest_line_cm-1": 1195, "its_intensity_km_per_mol": 1071, "total_intensity_km_per_mol": 6320, "highest_polar_longitudinal_frequency_cm-1": 1337, "lines": [{"frequency_cm-1": 25, "symmetry": "Bg", "relative_intensity": null, "raman_active": true, "kinetic_energy": "F 64%, Ba 19%"}, {"frequency_cm-1": 41, "symmetry": "Ag", "relative_intensity": null, "raman_active": true, "kinetic_energy": "F 78%", "motion": "shifts CF₃SO₃ groups"}, {"frequency_cm-1": 43, "symmetry": "Bu (⊥ b)", "relative_intensity": 0, "raman_active": false, "kinetic_energy": "F 64%, O 16%", "motion": "turns CF₃SO₃ groups"}, {"frequency_cm-1": 49, "symmetry": "Ag", "relative_intensity": null, "raman_active": true, "kinetic_energy": "F 82%"}, {"frequency_cm-1": 50, "symmetry": "Bg", "relative_intensity": null, "raman_active": true, "kinetic_energy": "F 82%", "motion": "shifts CF₃SO₃ groups"}, {"frequency_cm-1": 54, "symmetry": "Au (∥ b)", "relative_intensity": 0, "raman_active": false, "kinetic_energy": "F 71%", "motion": "shifts CF₃SO₃ groups"}, {"frequency_cm-1": 57, "symmetry": "Bu (⊥ b)", "relative_intensity": 0, "raman_active": false, "kinetic_energy": "F 79%", "motion": "shifts CF₃SO₃ groups"}, {"frequency_cm-1": 59, "symmetry": "Au (∥ b)", "relative_intensity": 0, "raman_active": false, "kinetic_energy": "F 84%", "motion": "turns CF₃SO₃ groups"}, {"frequency_cm-1": 64, "symmetry": "Au (∥ b)", "relative_intensity": 0, "raman_active": false, "kinetic_energy": "F 79%"}, {"frequency_cm-1": 66, "symmetry": "Bg", "relative_intensity": null, "raman_active": true, "kinetic_energy": "Ba 57%, F 37%"}, {"frequency_cm-1": 66, "symmetry": "Ag", "relative_intensity": null, "raman_active": true, "kinetic_energy": "F 97%"}, {"frequency_cm-1": 71, "symmetry": "Bg", "relative_intensity": null, "raman_active": true, "kinetic_energy": "F 84%"}, {"frequency_cm-1": 75, "symmetry": "Bu (⊥ b)", "relative_intensity": 0, "raman_active": false, "kinetic_energy": "F 91%", "motion": "turns CF₃SO₃ groups"}, {"frequency_cm-1": 79, "symmetry": "Ag", "relative_intensity": null, "raman_active": true, "kinetic_energy": "Ba 43%, O 31%"}, {"frequency_cm-1": 81, "symmetry": "Ag", "relative_intensity": null, "raman_active": true, "kinetic_energy": "O 46%, Ba 34%"}, {"frequency_cm-1": 84, "symmetry": "Au (∥ b)", "relative_intensity": 0, "raman_active": false, "kinetic_energy": "F 51%, O 19%, Ba 16%"}, {"frequency_cm-1": 84, "symmetry": "Bg", "relative_intensity": null, "raman_active": true, "kinetic_energy": "O 37%, Ba 27%, S 19%"}, {"frequency_cm-1": 93, "symmetry": "Bu (⊥ b)", "relative_intensity": 2, "raman_active": false, "kinetic_energy": "O 56%, Ba 18%"}, {"frequency_cm-1": 96, "symmetry": "Bg", "relative_intensity": null, "raman_active": true, "kinetic_energy": "O 40%, F 29%, S 21%", "motion": "shifts CF₃SO₃ groups"}, {"frequency_cm-1": 112, "symmetry": "Bu (⊥ b)", "relative_intensity": 3, "raman_active": false, "kinetic_energy": "O 52%, Ba 18%, S 15%"}, {"frequency_cm-1": 114, "symmetry": "Ag", "relative_intensity": null, "raman_active": true, "kinetic_energy": "O 48%, S 21%, F 15%"}, {"frequency_cm-1": 116, "symmetry": "Au (∥ b)", "relative_intensity": 9, "raman_active": false, "kinetic_energy": "Ba 43%, O 39%"}, {"frequency_cm-1": 118, "symmetry": "Bu (⊥ b)", "relative_intensity": 4, "raman_active": false, "kinetic_energy": "Ba 50%, O 23%, F 16%"}, {"frequency_cm-1": 123, "symmetry": "Ag", "relative_intensity": null, "raman_active": true, "kinetic_energy": "F 42%, O 29%, S 17%", "motion": "shifts CF₃SO₃ groups"}, {"frequency_cm-1": 131, "symmetry": "Bg", "relative_intensity": null, "raman_active": true, "kinetic_energy": "Ba 49%, O 32%"}, {"frequency_cm-1": 131, "symmetry": "Au (∥ b)", "relative_intensity": 0, "raman_active": false, "kinetic_energy": "O 56%, S 28%", "motion": "shifts CF₃SO₃ groups"}, {"frequency_cm-1": 148, "symmetry": "Ag", "relative_intensity": null, "raman_active": true, "kinetic_energy": "O 83%"}, {"frequency_cm-1": 150, "symmetry": "Bu (⊥ b)", "relative_intensity": 4, "raman_active": false, "kinetic_energy": "O 59%, Ba 31%"}, {"frequency_cm-1": 150, "symmetry": "Bg", "relative_intensity": null, "raman_active": true, "kinetic_energy": "O 41%, S 24%, Ba 18%"}, {"frequency_cm-1": 165, "symmetry": "Au (∥ b)", "relative_intensity": 0, "raman_active": false, "kinetic_energy": "O 84%"}, {"frequency_cm-1": 171, "symmetry": "Bg", "relative_intensity": null, "raman_active": true, "kinetic_energy": "O 78%"}, {"frequency_cm-1": 217, "symmetry": "Ag", "relative_intensity": null, "raman_active": true, "kinetic_energy": "O 49%, F 47%", "motion": "bends CF₃SO₃ groups"}, {"frequency_cm-1": 220, "symmetry": "Bg", "relative_intensity": null, "raman_active": true, "kinetic_energy": "O 54%, F 43%", "motion": "bends CF₃SO₃ groups"}, {"frequency_cm-1": 224, "symmetry": "Bu (⊥ b)", "relative_intensity": 0, "raman_active": false, "kinetic_energy": "F 50%, O 46%", "motion": "bends CF₃SO₃ groups"}, {"frequency_cm-1": 235, "symmetry": "Au (∥ b)", "relative_intensity": 0, "raman_active": false, "kinetic_energy": "O 52%, F 45%", "motion": "bends CF₃SO₃ groups"}, {"frequency_cm-1": 236, "symmetry": "Ag", "relative_intensity": null, "raman_active": true, "kinetic_energy": "O 57%, F 40%", "motion": "bends CF₃SO₃ groups"}, {"frequency_cm-1": 236, "symmetry": "Bg", "relative_intensity": null, "raman_active": true, "kinetic_energy": "O 57%, F 39%", "motion": "bends CF₃SO₃ groups"}, {"frequency_cm-1": 241, "symmetry": "Bu (⊥ b)", "relative_intensity": 0, "raman_active": false, "kinetic_energy": "O 51%, F 45%", "motion": "bends CF₃SO₃ groups"}, {"frequency_cm-1": 242, "symmetry": "Au (∥ b)", "relative_intensity": 0, "raman_active": false, "kinetic_energy": "O 51%, F 45%", "motion": "bends CF₃SO₃ groups"}, {"frequency_cm-1": 315, "symmetry": "Au (∥ b)", "relative_intensity": 0, "raman_active": false, "kinetic_energy": "O 45%, F 43%", "motion": "bends CF₃SO₃ groups"}, {"frequency_cm-1": 317, "symmetry": "Bu (⊥ b)", "relative_intensity": 2, "raman_active": false, "kinetic_energy": "O 45%, F 42%", "motion": "bends CF₃SO₃ groups"}, {"frequency_cm-1": 331, "symmetry": "Bg", "relative_intensity": null, "raman_active": true, "kinetic_energy": "O 48%, F 39%", "motion": "bends CF₃SO₃ groups"}, {"frequency_cm-1": 332, "symmetry": "Ag", "relative_intensity": null, "raman_active": true, "kinetic_energy": "O 45%, F 42%", "motion": "bends CF₃SO₃ groups"}, {"frequency_cm-1": 353, "symmetry": "Bg", "relative_intensity": null, "raman_active": true, "kinetic_energy": "O 47%, F 46%", "motion": "bends CF₃SO₃ groups"}, {"frequency_cm-1": 356, "symmetry": "Ag", "relative_intensity": null, "raman_active": true, "kinetic_energy": "O 49%, F 44%", "motion": "bends CF₃SO₃ groups"}, {"frequency_cm-1": 356, "symmetry": "Bg", "relative_intensity": null, "raman_active": true, "kinetic_energy": "O 48%, F 45%", "motion": "bends CF₃SO₃ groups"}, {"frequency_cm-1": 358, "symmetry": "Ag", "relative_intensity": null, "raman_active": true, "kinetic_energy": "O 49%, F 45%", "motion": "bends CF₃SO₃ groups"}, {"frequency_cm-1": 359, "symmetry": "Bu (⊥ b)", "relative_intensity": 1, "raman_active": false, "kinetic_energy": "F 48%, O 46%", "motion": "bends CF₃SO₃ groups"}, {"frequency_cm-1": 361, "symmetry": "Au (∥ b)", "relative_intensity": 0, "raman_active": false, "kinetic_energy": "O 50%, F 44%", "motion": "bends CF₃SO₃ groups"}, {"frequency_cm-1": 366, "symmetry": "Bu (⊥ b)", "relative_intensity": 0, "raman_active": false, "kinetic_energy": "O 55%, F 38%", "motion": "bends CF₃SO₃ groups"}, {"frequency_cm-1": 367, "symmetry": "Au (∥ b)", "relative_intensity": 0, "raman_active": false, "kinetic_energy": "O 51%, F 40%", "motion": "bends CF₃SO₃ groups"}, {"frequency_cm-1": 505, "symmetry": "Au (∥ b)", "relative_intensity": 4, "raman_active": false, "kinetic_energy": "O 51%, F 37%", "motion": "bends CF₃SO₃ groups"}, {"frequency_cm-1": 505, "symmetry": "Bg", "relative_intensity": null, "raman_active": true, "kinetic_energy": "O 51%, F 36%", "motion": "bends CF₃SO₃ groups"}, {"frequency_cm-1": 507, "symmetry": "Bu (⊥ b)", "relative_intensity": 3, "raman_active": false, "kinetic_energy": "O 51%, F 37%", "motion": "bends CF₃SO₃ groups"}, {"frequency_cm-1": 507, "symmetry": "Ag", "relative_intensity": null, "raman_active": true, "kinetic_energy": "O 49%, F 38%", "motion": "bends CF₃SO₃ groups"}, {"frequency_cm-1": 520, "symmetry": "Ag", "relative_intensity": null, "raman_active": true, "kinetic_energy": "F 52%, O 38%", "motion": "bends CF₃SO₃ groups"}, {"frequency_cm-1": 521, "symmetry": "Bg", "relative_intensity": null, "raman_active": true, "kinetic_energy": "F 52%, O 38%", "motion": "bends CF₃SO₃ groups"}, {"frequency_cm-1": 522, "symmetry": "Bu (⊥ b)", "relative_intensity": 5, "raman_active": false, "kinetic_energy": "F 53%, O 37%", "motion": "bends CF₃SO₃ groups"}, {"frequency_cm-1": 525, "symmetry": "Au (∥ b)", "relative_intensity": 2, "raman_active": false, "kinetic_energy": "F 58%, O 34%", "motion": "bends CF₃SO₃ groups"}, {"frequency_cm-1": 567, "symmetry": "Bg", "relative_intensity": null, "raman_active": true, "kinetic_energy": "F 55%, O 27%", "motion": "bends CF₃SO₃ groups"}, {"frequency_cm-1": 568, "symmetry": "Ag", "relative_intensity": null, "raman_active": true, "kinetic_energy": "F 52%, O 29%", "motion": "bends CF₃SO₃ groups"}, {"frequency_cm-1": 568, "symmetry": "Au (∥ b)", "relative_intensity": 0, "raman_active": false, "kinetic_energy": "F 54%, O 29%", "motion": "bends CF₃SO₃ groups"}, {"frequency_cm-1": 568, "symmetry": "Bu (⊥ b)", "relative_intensity": 0, "raman_active": false, "kinetic_energy": "F 53%, O 29%", "motion": "bends CF₃SO₃ groups"}, {"frequency_cm-1": 580, "symmetry": "Ag", "relative_intensity": null, "raman_active": true, "kinetic_energy": "O 41%, F 39%, S 15%", "motion": "bends CF₃SO₃ groups"}, {"frequency_cm-1": 580, "symmetry": "Bg", "relative_intensity": null, "raman_active": true, "kinetic_energy": "O 42%, F 39%", "motion": "bends CF₃SO₃ groups"}, {"frequency_cm-1": 583, "symmetry": "Bu (⊥ b)", "relative_intensity": 4, "raman_active": false, "kinetic_energy": "O 44%, F 37%, S 15%", "motion": "bends CF₃SO₃ groups"}, {"frequency_cm-1": 584, "symmetry": "Au (∥ b)", "relative_intensity": 3, "raman_active": false, "kinetic_energy": "O 50%, F 32%", "motion": "bends CF₃SO₃ groups"}, {"frequency_cm-1": 611, "symmetry": "Bu (⊥ b)", "relative_intensity": 47, "raman_active": false, "kinetic_energy": "S 47%, O 34%", "motion": "bends CF₃SO₃ groups"}, {"frequency_cm-1": 613, "symmetry": "Au (∥ b)", "relative_intensity": 6, "raman_active": false, "kinetic_energy": "S 47%, O 35%", "motion": "bends CF₃SO₃ groups"}, {"frequency_cm-1": 635, "symmetry": "Bg", "relative_intensity": null, "raman_active": true, "kinetic_energy": "S 44%, O 37%", "motion": "bends CF₃SO₃ groups"}, {"frequency_cm-1": 649, "symmetry": "Ag", "relative_intensity": null, "raman_active": true, "kinetic_energy": "S 41%, O 40%", "motion": "bends CF₃SO₃ groups"}, {"frequency_cm-1": 764, "symmetry": "Au (∥ b)", "relative_intensity": 0, "raman_active": false, "kinetic_energy": "F 76%", "motion": "stretches C–S"}, {"frequency_cm-1": 764, "symmetry": "Bu (⊥ b)", "relative_intensity": 0, "raman_active": false, "kinetic_energy": "F 76%", "motion": "stretches C–S"}, {"frequency_cm-1": 765, "symmetry": "Bg", "relative_intensity": null, "raman_active": true, "kinetic_energy": "F 75%", "motion": "stretches C–S"}, {"frequency_cm-1": 765, "symmetry": "Ag", "relative_intensity": null, "raman_active": true, "kinetic_energy": "F 74%", "motion": "stretches C–S"}, {"frequency_cm-1": 1010, "symmetry": "Bu (⊥ b)", "relative_intensity": 68, "raman_active": false, "kinetic_energy": "O 68%, C 17%", "motion": "stretches S–O symmetrically"}, {"frequency_cm-1": 1012, "symmetry": "Au (∥ b)", "relative_intensity": 7, "raman_active": false, "kinetic_energy": "O 67%, C 18%", "motion": "stretches S–O symmetrically"}, {"frequency_cm-1": 1019, "symmetry": "Bg", "relative_intensity": null, "raman_active": true, "kinetic_energy": "O 68%, C 16%", "motion": "stretches S–O symmetrically"}, {"frequency_cm-1": 1042, "symmetry": "Ag", "relative_intensity": null, "raman_active": true, "kinetic_energy": "O 64%, C 19%", "motion": "stretches S–O symmetrically"}, {"frequency_cm-1": 1135, "symmetry": "Bg", "relative_intensity": null, "raman_active": true, "kinetic_energy": "C 73%, F 23%", "motion": "stretches C–F antisymmetrically"}, {"frequency_cm-1": 1144, "symmetry": "Bu (⊥ b)", "relative_intensity": 42, "raman_active": false, "kinetic_energy": "C 71%, F 22%", "motion": "stretches C–F antisymmetrically"}, {"frequency_cm-1": 1147, "symmetry": "Ag", "relative_intensity": null, "raman_active": true, "kinetic_energy": "C 65%, F 20%", "motion": "stretches C–F antisymmetrically"}, {"frequency_cm-1": 1155, "symmetry": "Au (∥ b)", "relative_intensity": 45, "raman_active": false, "kinetic_energy": "C 72%, F 22%", "motion": "stretches C–F antisymmetrically"}, {"frequency_cm-1": 1173, "symmetry": "Ag", "relative_intensity": null, "raman_active": true, "kinetic_energy": "C 43%, O 24%, S 20%", "motion": "stretches C–F antisymmetrically"}, {"frequency_cm-1": 1173, "symmetry": "Bu (⊥ b)", "relative_intensity": 1, "raman_active": false, "kinetic_energy": "C 54%, F 17%", "motion": "stretches C–F antisymmetrically"}, {"frequency_cm-1": 1183, "symmetry": "Bg", "relative_intensity": null, "raman_active": true, "kinetic_energy": "O 43%, S 34%, C 18%", "motion": "stretches S–O antisymmetrically"}, {"frequency_cm-1": 1187, "symmetry": "Au (∥ b)", "relative_intensity": 10, "raman_active": false, "kinetic_energy": "C 48%, O 21%, S 16%", "motion": "stretches C–F antisymmetrically"}, {"frequency_cm-1": 1195, "symmetry": "Bu (⊥ b)", "relative_intensity": 100, "raman_active": false, "kinetic_energy": "O 41%, S 29%, C 22%", "motion": "stretches S–O antisymmetrically"}, {"frequency_cm-1": 1196, "symmetry": "Ag", "relative_intensity": null, "raman_active": true, "kinetic_energy": "C 33%, O 33%, S 23%", "motion": "stretches S–O antisymmetrically"}, {"frequency_cm-1": 1201, "symmetry": "Bg", "relative_intensity": null, "raman_active": true, "kinetic_energy": "C 55%, O 17%, F 16%", "motion": "stretches C–F"}, {"frequency_cm-1": 1208, "symmetry": "Bu (⊥ b)", "relative_intensity": 18, "raman_active": false, "kinetic_energy": "C 57%, F 16%, O 16%", "motion": "stretches C–F"}, {"frequency_cm-1": 1210, "symmetry": "Au (∥ b)", "relative_intensity": 9, "raman_active": false, "kinetic_energy": "C 63%, F 19%", "motion": "stretches C–F"}, {"frequency_cm-1": 1214, "symmetry": "Ag", "relative_intensity": null, "raman_active": true, "kinetic_energy": "C 60%, F 17%", "motion": "stretches C–F"}, {"frequency_cm-1": 1217, "symmetry": "Au (∥ b)", "relative_intensity": 96, "raman_active": false, "kinetic_energy": "O 45%, S 32%, C 17%", "motion": "stretches S–O antisymmetrically"}, {"frequency_cm-1": 1228, "symmetry": "Bg", "relative_intensity": null, "raman_active": true, "kinetic_energy": "C 57%, F 18%, O 15%", "motion": "stretches C–F antisymmetrically"}, {"frequency_cm-1": 1281, "symmetry": "Bu (⊥ b)", "relative_intensity": 75, "raman_active": false, "kinetic_energy": "O 55%, S 43%", "motion": "stretches S–O antisymmetrically"}, {"frequency_cm-1": 1285, "symmetry": "Ag", "relative_intensity": null, "raman_active": true, "kinetic_energy": "O 53%, S 41%", "motion": "stretches S–O antisymmetrically"}, {"frequency_cm-1": 1300, "symmetry": "Bg", "relative_intensity": null, "raman_active": true, "kinetic_energy": "O 53%, S 41%", "motion": "stretches S–O antisymmetrically"}, {"frequency_cm-1": 1327, "symmetry": "Au (∥ b)", "relative_intensity": 13, "raman_active": false, "kinetic_energy": "O 52%, S 41%", "motion": "stretches S–O antisymmetrically"}]}, "ground_state": {"method": "r²SCAN+rVV10", "program": "dft", "energy_above_hull_meV_per_atom": 118, "magnetic_order": "none"}, "notes_on_the_results": {"notes": ["The second strongest line, at 1217 cm⁻¹, is 96% as strong as the strongest, so a small error could make them change places.", "The Born charges, as means over directions and each element's atoms, are 2.69 for Ba, 1.94 for C, 2.75 for S, −1.31 for O and −0.70 for F. A line's dipole needn't follow from the mean Born charges, since their principal values run from 2.07 to 3.15 for S, from −2.21 to −0.79 for O and from −1.34 to −0.30 for F.", "The lowest vibration at Γ, at 25 cm⁻¹, is too near zero to tell whether the crystal would distort.", "The remaining notes are on the crystal's structure and ground state.", "The crystal's relaxation moved far from the starting structure.", "Its volume ends 9% smaller than in the measured structure from which it began. The calculation leaves out thermal and zero-point expansion."]}, "run_times": {"this_property": ["r²SCAN+rVV10 finite-difference Γ-point phonons with their ground state (34 atoms, 24 k-points): 6.2 min on 16 vCPUs (AMD EPYC).", "r²SCAN DFPT permittivity and Born charges with their ground state (34 atoms, 24 k-points, further k-points of its own for the field's response): 24 s on 16 vCPUs (AMD EPYC).", "Together these used 1.7 vCPU-hours."]}}